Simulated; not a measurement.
{"formula": "Nb3B2As", "space_group": "P6_3/mmc", "property": "Bader charges", "method": {"name": "r²SCAN, with Bader's analysis of the density", "program": "our DFT code", "known_error": "In our tests on over 100 crystals, our DFT code's and VASP's mean charges of an element differed by 0.01 e in the median, and by about 0.3 e at most, in perchlorates, where our DFT code's match a calculation with all the electrons."}, "notes": ["Sites are numbered by element in the order of the structure's list, and are given only where an element's atoms differ by 0.05 e or more.", "A Bader charge is not an oxidation state: in a salt it's usually smaller, and in an alloy it also counts how the atoms share the space.", "Our own script averages the atoms' charges, and gives any maximum of the density on a bond between two like atoms of a non-metal or metalloid to those atoms.", "Electrons between the atoms, as in an electride, count as an atom's unless the density has a maximum there."], "values": {"mean_charges_e": {"Nb": 1.37, "B": -1.52, "As": -1.06}, "charges_of_unlike_sites_e": {"Nb1": 1.42, "Nb2": 1.34}, "mean_basin_volumes_Å3": {"Nb": 12.9, "B": 12.6, "As": 20.1}}, "structure": {"cell": {"a": 3.35, "c": 17.283}, "sites": [["Nb", "2a", 0, 0, 0], ["Nb", "4f", "1/3", "2/3", 0.1448], ["B", "4f", "1/3", "2/3", 0.576], ["As", "2b", 0, 0, 0.25]], "relaxed_in": "r²SCAN", "starting_structure": "a calculated one from the Open Quantum Materials Database"}, "ground_state": {"method": "r²SCAN", "program": "our DFT code", "energy_above_hull_meV_per_atom": 87, "magnetic_order": "none"}, "run_times": {"this_property": ["Our DFT code, r²SCAN single point with Bader charges (12 atoms, 675 k-points): 27 s on 4 vCPUs (Intel Xeon)."]}}